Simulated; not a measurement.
{"series": "CoH(PF3)3* → CoH(PF3)2* + PF3*, on the clean faces of conductors", "what_changes": "the face", "about": "These values are gathered from the members' own records, and the series may have further members that aren't given here. A pair of members is compared in the methods that have both. The methods disagree on it if two put it in opposite orders, each by more than any stated margin, and it's otherwise too close to tell if one is within that margin. Signs are counted likewise. A percentage is null where the mean size is within the margin. Agreement between methods doesn't show that they're right.", "quantities": [{"quantity": "the reaction's energy, in eV", "methods_and_checks": ["Plane-wave PAW DFT. rev-vdW-DF2 made the structures and vibrations, from starts that learned potentials proposed, and r²SCAN+rVV10, optB88-vdW and RPBE are single points on those structures. optB88-vdW is close kin to rev-vdW-DF2, so their agreement shows little, and RPBE has no dispersion, so it binds large fragments too weakly. A star marks what is adsorbed. Each fragment is alone in its cell on a clean face, where a film that grows is crowded and rough. Energies are electronic, with no zero-point energy unless they say so. Against 9 binding energies of H, O and small molecules on Ru, Rh and Ir, derived from measurements, the mean absolute error was 0.33 eV (29% of the mean size) in rev-vdW-DF2, 0.49 (43%) in r²SCAN+rVV10, 0.33 (29%) in optB88-vdW and 0.29 (25%) in RPBE. In rev-vdW-DF2, all of them were too strong. RPBE's error is mostly that of NH₃ and two alkanes, which it binds too weakly or not at all. In rev-vdW-DF2, 7 differences between them of over 0.2 eV (0.61 on average) were 25% off, and 100% had the right sign. So rev-vdW-DF2 missed our pass mark (0.2 eV and 25%, with differences under 50% off and 85% right in sign). Trends between faces are barely tested. No measured case had a halogen, a precursor or a large ligand, or was on Mo or a compound. In all 26 whole reactions that were checked against tabulated enthalpies (of metal halides, carbonyls and RuO₄), all four methods put the way from the gaseous precursor to the film too far uphill, by a mean 1.6 to 1.9 eV a molecule (47% to 57% of the mean size). Their spread doesn't show this error, and how it's shared among the steps is unknown."], "members": [{"member": "Co(0001)", "rev-vdW-DF2": -0.06, "r²SCAN+rVV10": 0.01, "optB88-vdW": -0.04, "RPBE": -0.16}, {"member": "CoSi(100)", "note": "CoH(PF3)3* has a moment, but r²SCAN+rVV10 would make the whole slab a magnet. So that method ran without spin, and its energy includes rev-vdW-DF2's change with spin, of -0.00 eV.", "rev-vdW-DF2": -1.31, "r²SCAN+rVV10": -1.42, "optB88-vdW": -1.24, "RPBE": -1.31}, {"member": "CoSi₂(110)", "rev-vdW-DF2": -0.53, "r²SCAN+rVV10": -0.5, "optB88-vdW": -0.54, "RPBE": -0.78}, {"member": "CoSi₂(111)", "rev-vdW-DF2": -0.95, "r²SCAN+rVV10": -1.37, "optB88-vdW": -0.73, "RPBE": -0.91}], "agreement": {"margin": 0.05, "all methods but RPBE": {"on_each_member's_sign": {"agree": 3, "disagree": 0, "too_close_to_tell": 1}, "on_each_pair's_order": {"agree": 5, "disagree": 0, "too_close_to_tell": 1}}, "all methods": {"on_each_member's_sign": {"agree": 3, "disagree": 0, "too_close_to_tell": 1}, "on_each_pair's_order": {"agree": 5, "disagree": 0, "too_close_to_tell": 1}}, "r²SCAN+rVV10 against rev-vdW-DF2": {"on_each_member's_sign": {"agree": 3, "disagree": 0, "too_close_to_tell": 1}, "on_each_pair's_order": {"agree": 5, "disagree": 0, "too_close_to_tell": 1}, "mean_difference": -0.107, "mean_absolute_difference_as_percent_of_the_mean_size": 22.1, "mean_absolute_difference_in_changes_between_members_as_percent_of_their_mean_size": 38.6}, "optB88-vdW against rev-vdW-DF2": {"on_each_member's_sign": {"agree": 3, "disagree": 0, "too_close_to_tell": 1}, "on_each_pair's_order": {"agree": 6, "disagree": 0}, "mean_difference": 0.075, "mean_absolute_difference_as_percent_of_the_mean_size": 11.2, "mean_absolute_difference_in_changes_between_members_as_percent_of_their_mean_size": 17.7}, "RPBE against rev-vdW-DF2": {"on_each_member's_sign": {"agree": 4, "disagree": 0}, "on_each_pair's_order": {"agree": 6, "disagree": 0}, "mean_difference": -0.0775, "mean_absolute_difference_as_percent_of_the_mean_size": 13.7, "mean_absolute_difference_in_changes_between_members_as_percent_of_their_mean_size": 23.3}}}, {"quantity": "the barrier, as the rise from the reactants to the highest of them, the top and the products, in eV", "methods_and_checks": ["Plane-wave PAW DFT. rev-vdW-DF2 made the structures and vibrations, from starts that learned potentials proposed, and r²SCAN+rVV10, optB88-vdW and RPBE are single points on those structures. optB88-vdW is close kin to rev-vdW-DF2, so their agreement shows little, and RPBE has no dispersion, so it binds large fragments too weakly. A star marks what is adsorbed. Each fragment is alone in its cell on a clean face, where a film that grows is crowded and rough. Energies are electronic, with no zero-point energy unless they say so. Against 15 barriers of small molecules on Ru, Rh, Ir and NiAl, derived from measurements (three are those of functionals that match molecular beams, one of them RPBE), the mean absolute error was 0.41 eV (46% of the mean size) in rev-vdW-DF2, 0.50 (55%) in r²SCAN+rVV10, 0.35 (39%) in optB88-vdW and 0.16 (18%) in RPBE. On average rev-vdW-DF2 put the 7 from the gas 0.56 eV (77%) too low, the 5 splittings on the surface 0.29 eV (31%) too low and the 3 recombinations 0.28 eV (22%) too high. In rev-vdW-DF2, 29 differences between them of over 0.2 eV (0.87 on average) were 58% off, and 86% had the right sign. So rev-vdW-DF2 missed our pass mark (0.2 eV and 25%, with differences under 50% off and 85% right in sign). RPBE met it. Trends between faces are barely tested. No measured case had a halogen, a precursor or a large ligand, or was on Mo or a silicide. In all 26 whole reactions that were checked against tabulated enthalpies (of metal halides, carbonyls and RuO₄), all four methods put the way from the gaseous precursor to the film too far uphill, by a mean 1.6 to 1.9 eV a molecule (47% to 57% of the mean size). Their spread doesn't show this error, and how it's shared among the steps is unknown."], "members": [{"member": "Co(0001)", "rev-vdW-DF2": 0.47, "r²SCAN+rVV10": 0.56, "optB88-vdW": 0.48, "RPBE": 0.64}, {"member": "CoSi(100)", "note": "CoH(PF3)3* has a moment, but r²SCAN+rVV10 would make the whole slab a magnet. So that method ran without spin, and its energy includes rev-vdW-DF2's change with spin, of -0.00 eV.", "rev-vdW-DF2": 0.33, "r²SCAN+rVV10": 0.4, "optB88-vdW": 0.36, "RPBE": 0.35}, {"member": "CoSi₂(110)", "rev-vdW-DF2": 0.81, "r²SCAN+rVV10": 1.04, "optB88-vdW": 0.73, "RPBE": 0.65}, {"member": "CoSi₂(111)", "rev-vdW-DF2": 0.84, "r²SCAN+rVV10": 1.03, "optB88-vdW": 0.78, "RPBE": 0.76}], "agreement": {"margin": 0.05, "all methods but RPBE": {"on_each_member's_sign": {"agree": 4, "disagree": 0}, "on_each_pair's_order": {"agree": 5, "disagree": 0, "too_close_to_tell": 1}}, "all methods": {"on_each_member's_sign": {"agree": 4, "disagree": 0}, "on_each_pair's_order": {"agree": 4, "disagree": 0, "too_close_to_tell": 2}}, "r²SCAN+rVV10 against rev-vdW-DF2": {"on_each_member's_sign": {"agree": 4, "disagree": 0}, "on_each_pair's_order": {"agree": 5, "disagree": 0, "too_close_to_tell": 1}, "mean_difference": 0.145, "mean_absolute_difference_as_percent_of_the_mean_size": 23.7, "mean_absolute_difference_in_changes_between_members_as_percent_of_their_mean_size": 31.0}, "optB88-vdW against rev-vdW-DF2": {"on_each_member's_sign": {"agree": 4, "disagree": 0}, "on_each_pair's_order": {"agree": 5, "disagree": 0, "too_close_to_tell": 1}, "mean_difference": -0.025, "mean_absolute_difference_as_percent_of_the_mean_size": 7.3, "mean_absolute_difference_in_changes_between_members_as_percent_of_their_mean_size": 21.4}, "RPBE against rev-vdW-DF2": {"on_each_member's_sign": {"agree": 4, "disagree": 0}, "on_each_pair's_order": {"agree": 4, "disagree": 0, "too_close_to_tell": 2}, "mean_difference": -0.0125, "mean_absolute_difference_as_percent_of_the_mean_size": 17.6, "mean_absolute_difference_in_changes_between_members_as_percent_of_their_mean_size": 58.3}}}]}